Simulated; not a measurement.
{"material": "amorphous Si₅₇H₂₆N₁₇ at 2.455 g/cm³", "nominal_atomic_percent": {"H": 26.0, "N": 17.0, "Si": 57.0}, "how_its_cells_were_made": "Learned potentials (NEPs) cooled 6 melts of about 121 atoms (starting temperature 2800 to 3100 K) at 6.1 to 100 K/ps, at the stated density. Of several coolings of each, the amorphous one of lowest energy was annealed by the learned potential PET-MAD. The amorphous ones were 6 from NEP89. VASP, in r²SCAN+rVV10 without spin, then relaxed each glass's atoms at 0 K. Springs hindered gas molecules from forming while it was hot. The density is an input. So fast a quench leaves far more dangling bonds than a real film has, and the composition may really crystallise or unmix.", "cell": "Number 2 of 6. One cell's values scatter about the glass's.", "atoms_in_the_cell": {"H": 32, "N": 20, "Si": 69}, "structure": {"method": "A learned potential's quench, last relaxed in r²SCAN+rVV10 by our DFT code.", "cubic_cell_side_angstrom": 11.503, "positions_angstrom": {"H": [[9.7, 6.89, 4.27], [7.9, 8.48, 1.65], [4.73, 6.91, 1.07], [0.06, 8.59, 3.13], [10.94, 5.86, 0.79], [3.09, 2.6, 4.23], [5.94, 9.02, 1.22], [9.02, 4.98, 0.48], [8.71, 3.9, 2.06], [9.06, 8.19, 11.19], [4.82, 11.15, 10.12], [2.68, 2.33, 5.77], [8.28, 1.79, 8.77], [2.35, 11.21, 4.75], [7.8, 10.59, 7.08], [2.44, 9.35, 5.99], [7.07, 0.21, 9.78], [3.63, 3.69, 11.11], [2.25, 9.99, 10.88], [0.61, 9.16, 10.41], [9.81, 11.27, 3.48], [3.3, 0.92, 8.75], [10.12, 7.54, 1.59], [3.96, 10.03, 4.45], [9.32, 8.77, 3.55], [2.1, 9.59, 8.34], [8.71, 2.18, 3.72], [6.33, 1.74, 10.53], [3.86, 5.75, 10.83], [9.99, 1.05, 7.25], [11.28, 4.04, 1.93], [8.13, 3.08, 10.85]], "N": [[10.37, 10.2, 8.13], [5.08, 11.45, 1.16], [1.32, 5.14, 10.68], [2.38, 0.79, 2.49], [0.23, 0.58, 0.66], [5.84, 4.56, 0.52], [9.79, 10.18, 1.43], [9.21, 1.41, 1.31], [1.68, 2.77, 9.58], [5.4, 2.01, 10.83], [0.82, 0.33, 9.0], [11.38, 9.78, 10.68], [1.57, 2.95, 0.85], [4.09, 2.76, 1.87], [7.41, 11.25, 2.63], [9.73, 0.4, 10.33], [5.01, 0.94, 3.7], [2.8, 0.81, 11.2], [10.71, 3.05, 11.07], [6.71, 2.29, 2.03]], "Si": [[4.66, 9.77, 1.42], [8.22, 4.76, 5.56], [8.19, 8.85, 10.17], [1.26, 2.45, 6.18], [6.38, 7.45, 10.22], [11.37, 10.37, 0.79], [6.01, 0.72, 5.1], [3.91, 8.88, 3.5], [3.29, 9.02, 11.25], [1.09, 0.38, 7.26], [0.85, 3.51, 10.88], [9.3, 8.67, 2.07], [4.55, 8.59, 9.4], [1.73, 5.25, 4.31], [1.75, 1.25, 0.99], [2.22, 7.53, 4.75], [11.14, 2.33, 4.54], [9.15, 5.64, 3.66], [7.02, 6.54, 2.89], [2.12, 7.49, 1.04], [3.61, 1.76, 3.17], [7.45, 2.53, 5.71], [6.14, 8.42, 3.98], [5.62, 3.59, 1.97], [7.46, 6.71, 6.59], [2.31, 3.77, 8.33], [2.82, 5.48, 9.78], [0.78, 4.79, 6.73], [10.01, 4.31, 7.07], [9.36, 7.96, 6.18], [4.24, 3.11, 7.14], [11.02, 0.07, 4.25], [2.16, 1.14, 9.66], [7.22, 10.45, 4.18], [2.98, 3.84, 1.15], [1.16, 9.17, 2.3], [9.28, 4.02, 10.87], [3.87, 6.78, 6.28], [5.18, 3.69, 10.68], [10.95, 10.97, 9.51], [8.52, 11.32, 1.34], [8.66, 10.15, 5.91], [5.21, 5.2, 3.53], [6.03, 0.74, 2.32], [0.22, 8.35, 5.87], [9.65, 2.18, 6.33], [10.36, 1.45, 0.07], [7.1, 2.25, 7.99], [1.6, 11.11, 3.47], [3.1, 5.79, 2.35], [6.05, 6.3, 0.73], [5.01, 10.03, 7.61], [8.39, 2.48, 2.32], [9.59, 8.69, 8.36], [10.85, 7.05, 9.37], [7.21, 5.96, 8.71], [4.5, 0.6, 11.2], [9.38, 5.3, 9.03], [0.88, 7.04, 7.66], [0.41, 6.47, 11.35], [5.87, 4.1, 8.54], [5.36, 0.86, 7.29], [10.93, 10.53, 6.43], [8.15, 11.12, 10.6], [2.74, 10.25, 7.15], [3.9, 4.65, 5.37], [5.72, 8.18, 6.22], [3.04, 7.21, 8.36], [11.17, 4.38, 3.36]]}}, "density": {"method": "It's an input.", "g_per_cm3": 2.45}, "pressure": {"method": "The static pressure at that density, in r²SCAN+rVV10 by our DFT code.", "known_error": "It was within 1.5 GPa of VASP's in 19 films. It depends on the quench, and isn't a prediction of a deposited film's stress.", "gpa": 7.4}, "thermal_conductivity": {"method": "Calculated by the harmonic theory of Allen and Feldman, in r²SCAN+rVV10 without spin, by our plane-wave PAW DFT code. That relaxed the cell's atoms again at its volume, to 0.003 eV/Å, and found its force constants by perturbation theory, at 500 eV and the k-point (¼, ¼, ¼). They were interpolated to 4×4×4 wavevectors. The long-ranged forces of the Born charges are left out in this cell, where the filled and empty levels at that k-point, which may be a defect's, lie within 0.5 eV, and the levels there are smeared by 0.05 eV. A mode's diffusivity sums its couplings to the others by the heat flux, and we gave that sum's delta function a Gaussian's standard deviation of 1.3 meV, which is four spacings of the lower half of the modes. The modes have Bose–Einstein statistics, and the structure is frozen at every temperature. Anharmonicity, the long free paths of sound waves, any electrons' heat and a film's interfaces are left out.", "known_error": "It failed its check, and can read far too low. For 17 films of silicon nitride, silicon and carbon at room temperature, it gave a median 0.7 of the measured value, and 0.4 to 1.0 for eight in ten. It told them apart no better than one constant does. Hydrogenated silicon came out at a third of the measured value, and a bulk diamond-like carbon at under a tenth. Three carbon films read 0.8 to 1.5 at room temperature, and 0.4 to 0.9 at 100 K.", "cautions": ["Some of these results are doubtful; see the notes after them."], "at_300_k_w_per_m_k": 0.666, "along_x_y_and_z_at_300_k_w_per_m_k": [0.695, 0.691, 0.612], "by_temperature_w_per_m_k": {"100 K": 0.369, "150 K": 0.496, "200 K": 0.577, "250 K": 0.63, "300 K": 0.666, "400 K": 0.71, "500 K": 0.734, "600 K": 0.749}, "notes_on_the_results": {"cautions": ["In this cell, halving or doubling the Gaussian changes the value at 100 K by 11%."]}}, "run_times": ["r²SCAN+rVV10 relaxation, perturbation theory and Allen–Feldman sums in our DFT code (121 atoms): 767 s on 16 vCPUs (AMD EPYC)."]}